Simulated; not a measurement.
{"formula": "VIr", "space_group": "Cmmm", "property": "surface energy and work function", "of": {"face": "(1 1 0)", "termination": "Ir, with V at 0.35 Å beneath it as cut"}, "method": {"name": "r²SCAN on a slab", "program": "dft"}, "notes": ["The slab is bare and stoichiometric. A learned potential (PET-OMat) chose its cut and starting positions, from which r²SCAN relaxed it.", "The values leave out spin–orbit coupling."], "caution": "Some of these results are doubtful; see the notes after them.", "structure": {"cell": {"a": 5.745, "b": 6.731, "c": 2.811}, "sites": [["V", "4g", 0.2034, 0, 0], ["Ir", "4j", 0, 0.2832, 0.5]], "relaxed_in": "r²SCAN", "starting_structure": "a measured one from the Crystallography Open Database", "slab": {"atoms": 12, "thickness_A": 13.1, "surface_cell": {"a": 2.81, "b": 4.42, "gamma": 90.0}}}, "values": {"surface_energy_J_per_m2": null, "work_function_eV": null}, "ground_state": {"method": "r²SCAN", "program": "dft", "energy_above_hull_meV_per_atom": 0, "magnetic_order": "antiferromagnetic", "kind_of_order_is_decided_in_this_method": false}, "notes_on_the_results": {"notes": ["The slab, or the cell that it's set against, may not have kept the crystal's state of spins and orbitals. So its figures are unreliable, and none is given as a value.", "The cut breaks 32.2 V–Ir (2.65 Å) and 16.1 Ir–Ir (2.91 to 2.92 Å) bonds per nm², for the two new faces together.", "The remaining notes are on the crystal's structure and ground state.", "The magnetic order is undecided, since the lowest states are too close to rank with confidence. DFT often gives a metal weak moments that the real one lacks, so this one's may not be real."], "on_the_method": {"known_error": "None applies, since it gives no value."}}, "run_times": {"this_property": ["The learned potential PET-OMat, first guess at the structure, which DFT may not use (4 atoms): 9 s on 4 vCPUs (Intel Xeon).", "The learned potential PET-OMat, screening and relaxations of candidate slabs, 3 runs (at most 96 atoms): from 24 s (1 face) to 2.1 min (12 faces) on 16 vCPUs (AMD EPYC), summing to 3.4 min.", "r²SCAN relaxation in a fixed cell, 6 runs (spin-polarised, cell with vacuum): from 1.7 min (12 atoms, 117 k-points, 4 steps) to 9.3 min (32 atoms, 39 k-points, 5 steps) on 16 vCPUs (AMD EPYC), summing to 31 min.", "r²SCAN single point, 10 runs (spin-polarised): from 49 s (4 atoms, 4,000 k-points) to 27 min (32 atoms, 100 k-points, cell with vacuum) on 16 vCPUs, summing to 52 min.", "r²SCAN relaxation in a fixed cell, with its SCF unconverged (12 atoms, 117 k-points, spin-polarised, cell with vacuum): 3.8 min on 16 vCPUs (AMD EPYC).", "Together these used 24 vCPU-hours.", "These runs were for 6 cuts of its faces together."]}}